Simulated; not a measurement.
{"formula": "SrMgF4", "space_group": "P2_1/c", "property": "band gap under pressure", "method": {"name": "r²SCAN, from cells of slightly less and more volume with the shape and atoms relaxed, at 0 K", "program": "dft", "known_error": "In our tests of r²SCAN on nine mostly stiff crystals without moments, the gap's dE/d ln V was on average 1.0 eV from the measured one and its dE/dP 7 meV per GPa, though a soft crystal's error per GPa can be many times that."}, "notes": ["The remaining notes are on the crystal's structure and ground state.", "The gap of a halide in r²SCAN is typically 25 to 35% too narrow, by our tests."], "caution": "Some of these results are doubtful; see the notes after them.", "structure": {"cell": {"a": 7.536, "b": 5.562, "c": 7.862, "beta": 101.84}, "sites": [["Sr", "4e", 0.1764, 0.2284, 0.4089], ["Mg", "4e", 0.3339, 0.7269, 0.2031], ["F", "4e", 0.1116, 0.5165, 0.1661], ["F", "4e", 0.1635, 0.5057, 0.639], ["F", "4e", 0.3299, 0.6745, 0.9493], ["F", "4e", 0.4408, 0.0933, 0.7802]], "relaxed_in": "r²SCAN", "starting_structure": "a calculated one from the Alexandria database"}, "values": {"gap_slope_with_pressure_meV_per_GPa": 78.3, "gap_slope_with_log_volume_eV": -5.35, "least_direct_gap_slope_with_log_volume_eV": -5.35, "hydrostatic_bulk_modulus_GPa": 68.3}, "ground_state": {"method": "r²SCAN", "program": "dft", "energy_above_hull_meV_per_atom": 24, "band_gap_eV": 7.81, "magnetic_order": "none"}, "notes_on_the_results": {"notes": ["With 2% less and more volume (steps of 0.02 in ln V), and the shape and atoms relaxed, the pressure changes by +1.40 and −1.33 GPa, which is a bulk modulus of 68.3 GPa. Each 1% of volume changes a by 0.50%, b by 0.27% and c by 0.17%, and the angles too.", "The r²SCAN gap changes by +108 meV when squeezed and by −106 meV when stretched, so dE/d ln V is −5.35 eV and dE/dP is 78.3 meV per GPa.", "The gap stays direct, so the least direct gap has nearly the same slope.", "In this method a strain lowers the structure's energy, so it is mechanically unstable, and these results are for it with its symmetry kept.", "The remaining notes are on the crystal's structure and ground state.", "Another structure of this formula, a measured one (COD 2012071) in space group P2_1, lies 8 meV per atom below the crystal."]}, "run_times": {"this_property": ["r²SCAN relaxation in a fixed cell, 9 runs (24 atoms, 120 k-points): from 9 s (2 steps) to 34 s (4 steps) on 16 vCPUs, summing to 3.7 min.", "r²SCAN single point with band energies, 3 runs (24 atoms, 32 k-points): from 8 s to 9 s (both of those: bands at 56 k-points) on 16 vCPUs (Intel Xeon), summing to 26 s.", "Together these used 66 vCPU-minutes."]}}